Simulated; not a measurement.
{"formula": "YInSe2", "space_group": "R3m", "property": "phonon spectrum", "method": {"name": "harmonic phonons by finite displacements in r²SCAN+rVV10", "program": "The DFT code for the forces and phonopy 4.13 for the interpolation, with our own scripts for the force constants and sums", "known_error": "In our tests of r²SCAN on insulators without moments, the highest optical frequency at Γ, without any longitudinal shift, was typically 1.3% from the measured one (91 crystals) and the entropy at 298 K 1.2% (62), with nine in ten within about 6 and 4%, but one soft polar mode was 30% too low."}, "notes": ["The force constants are from frozen waves at 4 distinct wavevectors, on a superlattice that is at least 8 Å across.", "The LO–TO splitting is from Born charges and ε∞ found by perturbation theory with r²SCAN.", "The optical frequencies at Γ are without the shift of the longitudinal modes.", "On a superlattice under 10 Å across the displacements may be off by 5% or more, since it has few of the long waves on which they rest.", "The sums over the modes are given whether or not the crystal survives to each temperature, and leave out anharmonicity and thermal expansion.", "An instability between the calculated wavevectors could be missed, as could a weak one to a uniform strain.", "The Debye temperature is that of a Debye spectrum with the same mean frequency, and can lie far from the usual one, which rests on the sound waves.", "The dispersion's lines are in the reciprocal axes of the conventional cell, and run from Γ up to the wave that doubles the primitive cell. A point with * is interpolated, which is least sure for the lowest branches, and can make a real mode imaginary. At ζ = 0 the longitudinal modes have their shift for that direction. On a superlattice under 10 Å across, a low mode with * can be off by half or more, as one was in our test of HfVGe.", "Wavevectors q are in the reciprocal axes of the conventional cell."], "caution": "The crystal's structure or ground state is in some doubt; see the notes after the results.", "structure": {"cell": {"a": 4.089, "c": 23.401}, "sites": [["Y", "3a", 0, 0, 0], ["In", "3a", 0, 0, 0.1694], ["Se", "3a", 0, 0, 0.4019], ["Se", "3a", 0, 0, 0.5967]], "relaxed_in": "r²SCAN+rVV10", "starting_structure": "a calculated one from the Alexandria database"}, "values": {"has_imaginary_modes": false, "highest_frequency_cm-1": 233, "optical_frequencies_at_gamma_cm-1": [43, 43, 60, 126, 126, 150, 150, 163, 201], "highest_longitudinal_frequency_at_gamma_cm-1": 232, "frequencies_at_zone_boundary_cm-1": {"q = (1/2, 0, 1/2)": [22, 43, 48, 75, 82, 120, 121, 129, 152, 158, 166, 196], "q = (0, 1/2, 1)": [22, 41, 60, 78, 79, 118, 124, 126, 150, 158, 166, 202], "q = (0, 0, 3/2)": [27, 27, 39, 39, 69, 92, 124, 124, 151, 151, 169, 233]}, "dispersion_cm-1": {"(ζ, 0, 0)": {"ζ = 0": [0, 0, 0, 43, 52, 60, 125, 126, 150, 163, 201, 212], "ζ = 3/8*": [20, 41, 55, 77, 78, 118, 120, 130, 151, 152, 165, 202], "ζ = 3/4*": [34, 39, 55, 68, 75, 95, 117, 137, 152, 154, 177, 203], "ζ = 9/8*": [34, 35, 46, 53, 60, 82, 122, 135, 151, 154, 181, 215], "ζ = 3/2": [22, 41, 60, 78, 79, 118, 124, 126, 150, 158, 166, 202]}, "(ζ, ζ, 0)": {"ζ = 0": [0, 0, 0, 43, 52, 60, 125, 126, 150, 163, 201, 212], "ζ = 1/6*": [20, 41, 52, 76, 79, 103, 123, 123, 146, 157, 177, 202], "ζ = 1/4*": [18, 44, 54, 72, 105, 115, 120, 124, 150, 162, 171, 187], "ζ = 1/3*": [18, 45, 55, 68, 111, 120, 128, 129, 140, 165, 174, 179], "ζ = 1/2": [22, 41, 60, 78, 79, 118, 124, 126, 150, 158, 166, 202]}, "(0, 0, ζ)": {"ζ = 0": [0, 0, 0, 43, 43, 123, 125, 125, 150, 150, 163, 232], "ζ = 3/8*": [9, 9, 21, 43, 43, 120, 125, 125, 150, 150, 164, 232], "ζ = 3/4*": [18, 18, 41, 42, 42, 111, 125, 125, 150, 150, 166, 232], "ζ = 9/8*": [25, 25, 40, 40, 59, 100, 124, 124, 151, 151, 168, 233], "ζ = 3/2": [27, 27, 39, 39, 69, 92, 124, 124, 151, 151, 169, 233]}}, "density_of_states": {"bin_width_cm-1": 20, "percent_of_modes": [2, 9, 15, 11, 5, 10, 14, 14, 9, 7, 2, 0]}, "mean_frequency_cm-1": 109, "mean_frequency_by_element_cm-1": {"Y": 141, "In": 46, "Se": 124}, "debye_temperature_of_the_mean_frequency_K": 209, "widest_gap_cm-1": 0, "zero_point_energy_meV_per_atom": 20.3, "vibrational_free_energy_meV_per_atom": {"50 K": 18, "100 K": 11, "200 K": -19, "298 K": -61, "600 K": -233, "1000 K": -521}, "vibrational_entropy_J_per_K_mol_atoms": {"50 K": 9.2, "100 K": 20.6, "200 K": 35.9, "298 K": 45.4, "600 K": 62.6, "1000 K": 75.3}, "isochoric_heat_capacity_J_per_K_mol_atoms": {"50 K": 12.5, "100 K": 19.9, "200 K": 23.4, "298 K": 24.2, "600 K": 24.8, "1000 K": 24.9}, "isochoric_specific_heat_at_298_K_J_per_g_K": 0.268, "mean_on_site_force_constant_N_per_m": {"Y": 118, "In": 18, "Se": 79}, "rms_displacement_along_one_axis_at_298_K_Å": {"Y": 0.108, "In": 0.222, "Se": 0.107}, "rms_displacement_along_one_axis_at_0_K_Å": {"Y": 0.042, "In": 0.062, "Se": 0.045}, "rms_displacement_by_axis_at_298_K_Å": {"Y": {"c": 0.14, "perpendicular to c": 0.088}, "In": {"c": 0.287, "perpendicular to c": 0.181}, "Se": {"c": 0.113, "perpendicular to c": 0.104}}}, "ground_state": {"method": "r²SCAN+rVV10", "program": "dft", "energy_above_hull_meV_per_atom": 54, "magnetic_order": "none"}, "notes_on_the_results": {"notes": ["The zone's boundary is listed only where a wave doubles the cell. The softest mode there has 85% of its kinetic energy on In, and moves the atoms mostly along c. In moves furthest.", "The spectrum has no gap wider than 6 cm⁻¹.", "The remaining notes are on the crystal's structure and ground state.", "Another structure of this formula, one built by analogy with a form of TlYSe₂, in space group R-3m, lies 20 meV per atom below the crystal.", "At its size, the gap in r²SCAN+rVV10 is typically 20 to 40% too narrow, by our tests, and can be under half the real one."]}, "run_times": {"this_property": ["r²SCAN+rVV10 single point (4 atoms, 512 k-points): 18 s on 4 vCPUs (Intel Xeon).", "r²SCAN+rVV10 single point, 28 runs: from 10 s (4 atoms, 512 k-points) to 51 s (8 atoms, 256 k-points) on 16 vCPUs (Intel Xeon), summing to 11 min.", "r²SCAN DFPT permittivity and Born charges with their ground state (4 atoms, 196 k-points, further k-points of its own for the field's response): 78 s on 4 vCPUs (Intel Xeon).", "phonopy, phonon spectrum and thermal properties from given force constants (4 atoms): 2 s on 4 vCPUs (AMD EPYC).", "phonopy, phonon density of states from given force constants (4 atoms): 2 s on 4 vCPUs (AMD EPYC).", "phonopy, phonon dispersion from given force constants (4 atoms): 1 s on 4 vCPUs (AMD EPYC).", "Together these used 3.0 vCPU-hours."]}}